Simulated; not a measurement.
{"title": "Diffusion of Mo through NbB₂, by Nb vacancies", "series": ["Guests in NbB₂, on the Nb site", "Mo in conducting borides, oxides and phosphides, on a metal's site"], "method": "Plane-wave PAW DFT in our DFT code, in a neutral periodic cell of the ideal crystal, of fixed size, at 0 K, with no zero-point energy or spin–orbit coupling. The learned potentials PET-MAD-S 1.6 and PET-OMat-S 1.0 proposed starting structures, and give none of the values. r²SCAN relaxed them with quicker settings: a 2×2×2 k-mesh, a smearing of 0.2 eV, coarser grids, larger cores for a host's late metals, and plane waves that fade out around 390 eV. r²SCAN's energies are single points at those structures, on a 6×6×5 mesh (interpolated from a coarser one) with that cutoff at 450 eV and a search for lower electronic and magnetic states, and are extrapolated from a smearing of 0.1 eV to none. PBEsol, RPBE and optB86b-vdW gave single points on the coarse mesh, with spin only where r²SCAN has moments and with those structures stretched to each one's own lattice, and take r²SCAN's correction for the mesh. HSE06 did likewise at r²SCAN's lattice, for r²SCAN's lowest form and highest saddle alone, though a hybrid on so coarse a mesh is unreliable in a conductor.", "search": "As the barrier was high, each potential led a search of its own. In the one that is kept, the potential found 15 forms and tried 156 paths between them. Over both, r²SCAN made 40 relaxations, screened the saddles that could matter by single points, and made 22 climbing-image elastic bands, from bent starts. No saddle's vibrations were calculated. The search allows one vacancy, within 5.6 Å of the guest, and at most one host atom on a wrong site, so it leaves out clusters of vacancies. This is diffusion through the perfect lattice, while in a real film grain boundaries are often much faster.", "definitions": "The migration barrier is the highest saddle of the lowest path found on which the guest can travel without end, over the defect's lowest form. The pair has to travel as a whole, so the vacancy must also get round the guest, or leave it and come back. A binding energy is positive where the two attract. The activation energies are the highest saddle over the lone guest on its site, with and without the cost of making the vacancy, and hold at low temperature while few guests are paired. But where a vacancy costs less than the binding energy, most guests on these sites are paired in equilibrium, so the one with equilibrium vacancies counts from the pair, and equals the migration barrier. Clusters aren't allowed for. A guest that prefers another sort of site has to pay that difference too. A removed host atom joins its own pure element (body-centred cubic Nb; α-rhombohedral B), so energies for different sites aren't for one equilibrium. A relaxation volume is by how much the defect would swell the crystal at a fixed shape (which the bulk modulus also assumes), and directions are on the conventional cell's three axes.", "known_errors": "Against measurements, the main method's activation energies with equilibrium vacancies, taken at a pure element's chemical potential or midway between the two and not at these records' narrower limits, were 51% off on average (2.25 eV, and at worst 101% too high, for Mo in MoSi₂) for 10 cases in TiC, ZrC, NbC, NiAl, MoSi₂, TiSi₂, CoSi₂ and TiN, and 9 were too high. That misses our mark for the values. The other functionals erred alike. The cell's size and the search's limits explain a part. The rest, which wasn't tested, is probably that real samples are off stoichiometry, and diffuse by clusters of defects or along boundaries. So diffusion in a real film may be many decades faster. The barrier wasn't checked apart from the other terms. In tests, a final mesh 1.6 times as dense moved 9 barriers by 0.01 eV on average (0.4% of their size, and 0.03 eV at most), and 21 vacancies' formation energies by 0.03 eV on average (1.4% of their size, and 0.13 eV at most). Cells of twice the size moved 14 barriers by 0.09 eV on average (3.0% of their size, and 0.39 eV at most), and 12 vacancies' formation energies by 0.07 eV on average (2.3% of their size, and 0.29 eV at most). VASP in our DFT code's place moved 7 barriers by 0.01 eV on average (0.3% of their size, and 0.02 eV at most), and 4 vacancies' formation energies by 0.01 eV on average (0.3% of their size, and 0.02 eV at most). The search can miss a lower path or form. Of 53 routes that a test searched again, twice as hard and with other potentials, 4 ended with a saddle or a resting form over 0.1 eV lower, and 2 with one that much higher, by up to 23% of the barrier. Binding energies are less sure in proportion. The denser mesh moved 7 of them by 0.03 eV on average (9% of their size, and 0.06 eV at most), and the larger cells moved 10 by 0.04 eV (10%, and 0.14 eV at most).", "host": {"name": "NbB₂", "structure": "AlB₂ type", "space_group": "P6/mmm (191)", "r²SCAN lattice constants, Å": [3.102, 3.102, 3.324], "r²SCAN bulk modulus, GPa": 297, "supercell": "192 sites, at least 12.41 Å from their images", "formation energy, eV per atom": {"r²SCAN": -0.75, "PBEsol": -0.79, "RPBE": -0.71, "optB86b-vdW": -0.74}, "r²SCAN mean Bader charges, e": {"Nb": 1.42, "B": -0.71}}, "values": {"migration barrier, eV": {"r²SCAN": 5.56, "PBEsol": 5.91, "RPBE": 5.46, "optB86b-vdW": 5.58, "HSE06": 5.66}, "vacancy's formation energy, eV": {"against pure Nb": {"r²SCAN": 1.35, "PBEsol": 1.87, "RPBE": 1.36, "optB86b-vdW": 1.57}}, "binding energy of the lowest pair, eV": {"r²SCAN": 0.06, "PBEsol": 0.07, "RPBE": 0.06, "optB86b-vdW": 0.06}, "activation energy at a fixed concentration of vacancies, eV": {"r²SCAN": 5.51, "PBEsol": 5.84, "RPBE": 5.4, "optB86b-vdW": 5.52}, "r²SCAN binding energy of a pair 5.37 Å apart, partly with the quicker settings, eV": -0.03, "the path's highest hop that moves the guest": {"in which": "the guest moves 3.07 Å", "its top over the lowest pair, eV": {"r²SCAN": 4.94, "PBEsol": 5.42, "RPBE": 4.91, "optB86b-vdW": 5.09}}, "directions": "That barrier is for travel within the (0 0 1) plane or any equivalent. A vacancy that goes further than 5.6 Å from the guest wasn't tried, and might open more directions at that barrier.", "migration barrier in all three dimensions (an upper bound), eV": {"r²SCAN": 8.23, "PBEsol": 8.63, "RPBE": 7.93, "optB86b-vdW": 8.26}, "agreement": "r²SCAN, PBEsol, RPBE and optB86b-vdW put the migration barrier from 5.46 to 5.91 eV, a spread of 8% of r²SCAN's value."}, "rates": {"about": "Each is log₁₀ of a rate in s⁻¹, as ν exp(−E/kT) with that functional's energy. ν is 5.5 THz, the frequency in a sine-shaped well of the limiting hop's r²SCAN height, length and mass. That leaves out the entropy and the number of equivalent hops, which can add two or more decades, and an error of 0.1 eV is 0.75 decades at 400 °C.", "one pair's passages over the highest saddle": {"100 °C": {"r²SCAN": -62.4, "PBEsol": -67.1, "RPBE": -61.0, "optB86b-vdW": -62.6}, "400 °C": {"r²SCAN": -28.9, "PBEsol": -31.5, "RPBE": -28.1, "optB86b-vdW": -29.0}, "800 °C": {"r²SCAN": -13.4, "PBEsol": -15.0, "RPBE": -12.9, "optB86b-vdW": -13.5}}}, "the lowest form, in r²SCAN": {"form": "The guest is on a site of Nb, 0.02 Å from its centre. Empty site: Nb (3.1 Å from the guest).", "guest's nearest atoms' distances, Å": {"B": [2.4, 2.4, 2.4, 2.41, 2.41, 2.42, 2.42, 2.43, 2.44, 2.45, 2.45, 2.45], "Nb": [3.08, 3.09, 3.1, 3.11]}, "guest's Bader charge, e": 1.01, "guest's Bader volume, Å³": 12.3, "guest's moment, μB": 0.0, "relaxation volume, Å³": -6.3, "atoms around the guest (x y z from it, Å)": "B 0.02 -1.78 1.60; B 1.54 -0.90 1.60; B 0.02 -1.78 -1.61; B 1.54 -0.90 -1.61; B -1.53 -0.88 1.64; B -1.53 -0.88 -1.66; B 1.54 0.89 1.64; B 1.54 0.89 -1.66; B -1.55 0.91 1.66; B 0.00 1.80 1.65; B -1.55 0.91 -1.67; B 0.00 1.80 -1.67; Nb -1.54 -2.66 -0.01; Nb 3.09 0.01 -0.01; Nb -3.10 0.02 -0.01; Nb 1.55 2.70 -0.01; Nb -1.55 2.70 -0.01; Nb 0.00 0.02 3.32; Nb 0.00 0.02 -3.34"}, "the highest saddle, in r²SCAN": {"on a hop in which": "an atom of Nb moves 3.07 Å", "that atom's nearest atoms' distances, Å": {"B": [2.09, 2.09, 2.24, 2.24, 2.58, 2.58, 2.59, 2.59], "Mo": [2.59]}, "guest's nearest atoms' distances, Å": {"B": [2.26, 2.27, 2.34, 2.34, 2.35, 2.35, 2.52, 2.52, 2.53, 2.53, 2.89, 2.9], "Nb": [2.59, 2.92, 2.92]}, "guest's Bader charge, e": 0.8, "guest's Bader volume, Å³": 12.2, "guest's moment, μB": 0.0, "relaxation volume, Å³": 1.4, "atoms around the guest (x y z from it, Å)": "B 0.00 1.52 1.67; B 0.00 1.52 -1.69; B -1.53 0.60 1.67; B 1.53 0.60 1.67; B -1.53 0.60 -1.68; B 1.53 0.60 -1.68; B -1.49 -1.23 1.61; B 1.49 -1.23 1.61; B -1.49 -1.24 -1.63; B 1.49 -1.24 -1.63; Nb 0.00 -2.59 -0.01; B 0.00 -2.07 2.02; B 0.00 -2.07 -2.04; Nb -1.58 2.46 -0.01; Nb 1.58 2.46 -0.01; Nb -3.06 -0.31 -0.01; Nb 3.06 -0.31 -0.01; Nb 0.00 -0.26 3.40; Nb 0.00 -0.26 -3.42"}, "path": {"about": "Energies here are r²SCAN's with the quicker settings, over form A, which is the lowest with the final ones. These hops can be repeated without end, and each round advances the guest by 1.55 Å along [1 0 0] on average.", "forms": {"A": {"energy, eV": 0.0, "form": "The guest is on a site of Nb, 0.02 Å from its centre. Empty site: Nb (3.1 Å from the guest)."}}, "hops": [{"from": "A", "to": "A", "in which": "an atom of Nb moves 3.07 Å", "top, eV": 5.47}, {"from": "A", "to": "A", "in which": "the guest moves 3.07 Å", "top, eV": 4.92}]}, "notes_on_the_results": {"doubts": ["In r²SCAN this ideal crystal would gain by forming vacancies at any chemical potentials, so a real one probably differs from it, and nothing is given for an equilibrium."]}, "run_times": ["r²SCAN relaxation of the perfect supercell, in our DFT code (192 atoms): 84 s on 16 vCPUs (AMD EPYC).", "r²SCAN single points at the full cutoff, on the fine mesh with a search for lower electronic states, and on the coarse mesh, in our DFT code, 3 runs (191 to 192 atoms): 807 to 1,365 s each on 16 vCPUs (AMD EPYC, Intel Xeon).", "single points in PBEsol, RPBE, optB86b-vdW, in our DFT code, 3 runs (191 to 192 atoms): 172 to 431 s each on 8 vCPUs (AMD EPYC, Intel Xeon).", "relaxations of a reference crystal or molecule in each functional, in our DFT code, 8 runs (1 to 36 atoms): 4 to 37 s each on 8 vCPUs (AMD EPYC).", "a search for forms and paths with the learned potential PET-OMat-S 1.0, which only proposes structures (191 atoms): 1,082 s on 8 vCPUs (AMD EPYC).", "a stretch of the search for the lowest path, which is many r²SCAN relaxations and elastic bands, in our DFT code, 3 runs (191 atoms): 2,457 to 3,068 s each on 16 vCPUs (AMD EPYC, Intel Xeon).", "a search for forms and paths with the learned potential PET-MAD-S 1.6, which only proposes structures (191 atoms): 4,155 s on 8 vCPUs (Intel Xeon).", "a stretch of the search for the lowest path, which is many r²SCAN relaxations and elastic bands, in our DFT code (191 atoms): 1,457 s on one H100.", "r²SCAN single points at the full cutoff, on the fine mesh with a search for lower electronic states, and on the coarse mesh, in our DFT code, 5 runs (191 atoms): 29 to 42 s each on one H100.", "single points in PBEsol, RPBE, optB86b-vdW, in our DFT code (191 atoms): 82 s on one H100.", "single points in HSE06, in our DFT code (191 atoms): 60 s on one H100.", "a search for single sites' forms with the learned potential PET-OMat-S 1.0, which only proposes structures, 2 runs (191 to 192 atoms): 128 to 722 s each on 4 vCPUs (AMD EPYC).", "r²SCAN relaxations of one site, in our DFT code, 2 runs (191 to 192 atoms): 99 to 377 s each on 8 vCPUs (AMD EPYC)."]}